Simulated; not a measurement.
{"step": "Ni(dmap)2* → Ni(dmap)* + dmap*", "covered_by": "dmap*, 3 in the cell, or 1.8 a nm²", "abbreviations": {"dmap": "1-dimethylamino-2-propoxide, C5H12NO"}, "face": "NiAl(110)", "about": "Part of a network of reactions for the thermal atomic layer deposition of NiAl on itself. The slab was cut from the crystal at rev-vdW-DF2's lattice (a = 2.881 Å), and is 6.2 Å thick, with its lowest 50% of atoms held and Al and Ni outermost. In rev-vdW-DF2 it had the lowest surface energy of 8 endings of 5 low-index faces that aren't polar, each in its smallest cell, at chemical potentials midway between those of the film's equilibria with its two neighbouring solids. In rev-vdW-DF2's tests of this slab with Cl, CO and an adatom, a finer k-mesh than the energies' moved an energy of adsorption by up to 0.02 eV (1.2%), a wider cell (where the site was the same) by 0.01 eV (1.1%), and more held layers by 0.04 eV (2.9%), where the percentages are of those energies' mean size.", "method": "Plane-wave PAW DFT in our DFT code. rev-vdW-DF2 made the structures and vibrations, from starts that learned potentials proposed, and r²SCAN+rVV10, optB88-vdW and RPBE are single points on those structures. optB88-vdW is close kin to rev-vdW-DF2, so their agreement shows little. RPBE has no dispersion, so it binds large fragments too weakly, to the slab and to each other. A star marks what is adsorbed. Energies are electronic, with no zero-point energy unless they say so. PET-MAD ran with D3 dispersion. The slab is Al56Ni56, with its lowest 56 atoms held, in a cell of 1.64 nm² by 27.5 Å, with a dipole correction. Its k-mesh is 2×2 shifted for structures and 3×3 for energies, which are extrapolated from a Gaussian smearing of 0.2 eV. Each energy had a search for lower electronic states. rev-vdW-DF2's also tested for a magnet, and the other methods have spin only where it found one. In a bond or a structure the slab's atoms are marked (s) and the layer's (l), and z is from the slab's highest atom under the layer alone. Atoms count as bonded within 1.22 times the sum of their covalent radii plus 0.1 Å, and hollows of different stacking aren't told apart. Wavenumbers are with the slab held still, so by the reduced mass the stretch of a bond to one of its atoms is too low, by up to about half where that atom is much the lighter. The layer is held still too, so the stretch of a heavy atom's bond to one of its light atoms can be several times too low. The layer's copies are spectators, and whatever the equation names is added to them. Every structure has that same count, which stay whole on the slab but are arranged anew, and its energy is taken against the layer alone, as its own search arranged it, which needn't be the lowest way. What is added can squeeze the spectators into the rest of a small cell, which can cost more than on a wide face at this coverage. Only a metal atom that is added, bare or in a complex, may bond to spectators, and not if one of its ligands is their like. Any other bond to one counts as another species, and so as another step. Whether such a layer would form, or last at a process's temperature, isn't tested here. Each reactant and product is at its lowest found, in a cell of its own with the whole layer. But Ni(dmap)2* was sought by landing the free molecule, so a lower form may lie behind a barrier. A path may pass through such a form, and the values still count from the given one.", "the_layer_alone_in_rev-vdW-DF2": {"copies_by_their_bonds": {"N to 1 Al; O to 2 Al": 1, "N to 1 Al; O to 1 Al": 1, "N to 1 Al; O to 2 Al and 1 Ni": 1}}, "search": "The learned potential PET-MAD began 64 scans, tried tops in 128 further arrangements of the spectators, and refined the lowest. A further search put DFT's top on the clean face among the spectators. DFT tried only the lowest few paths, and a lower one may exist. Moves between sites, of the spectators too, are taken to be faster than the step.", "known_errors": ["Against 15 barriers of small molecules on Ru, Rh, Ir and NiAl, derived from measurements (three are those of functionals that match molecular beams, one of them RPBE), the mean absolute error was 0.41 eV (46% of the mean size) in rev-vdW-DF2, 0.50 (55%) in r²SCAN+rVV10, 0.35 (39%) in optB88-vdW and 0.16 (18%) in RPBE. On average rev-vdW-DF2 put the 7 from the gas 0.56 eV (77%) too low, the 5 splittings on the surface 0.29 eV (31%) too low and the 3 recombinations 0.28 eV (22%) too high. In rev-vdW-DF2, 29 differences between them of over 0.2 eV (0.87 on average) were 58% off, and 86% had the right sign. So rev-vdW-DF2 missed our pass mark (0.2 eV and 25%, with differences under 50% off and 85% right in sign). RPBE met it. Trends between faces are barely tested. No measured case had a halogen, a precursor or a large ligand, or was on Mo or a silicide.", "In all 26 whole reactions that were checked against tabulated enthalpies (of metal halides, carbonyls and RuO₄), all four methods put the way from the gaseous precursor to the film too far uphill, by a mean 1.6 to 1.9 eV a molecule (47% to 57% of the mean size). Their spread doesn't show this error, and how it's shared among the steps is unknown.", "That check is of clean faces. Among spectators only two values were checked, water's binding among O on Ru and CO's barrier to burning among O on Rh (with 0.44 of a layer, against the measured 0.5), and the mean absolute error was 0.18 eV (20% of the mean size) in rev-vdW-DF2, 0.33 (37%) in r²SCAN+rVV10, 0.18 (21%) in optB88-vdW and 0.27 (30%) in RPBE. These are too few for a pass.", "A lower arrangement may exist. A fragment that is no step's reactant has seldom had such a start.", "Of 161 random states and tops on covered faces, a search twice as long from another seed found one lower by over 0.1 eV for 29 (18%), by 1.12 eV at most, and only a higher one for 25. It found one for 1 of the 2 that had none.", "In 14 random cases with no spin in the narrower cells, VASP's r²SCAN+rVV10 gave the saddles' heights over their two ends within 0.008 eV of this program's on average (1.0% of their mean size), and 0.04 eV at worst."], "outcome": "The top is a saddle that was converged on DFT's forces, with a negative curvature along its mode. DFT relaxations from its two sides gave the structures before and after it. Those could stop at 0.05 eV/Å, so either may be a shelf and no true minimum. It's the highest point of a path of several stages, not all of which DFT followed. The reactants are still whole on both sides of this saddle, so it only changes how they're bound. A further search went on from there towards the products, and its top lies 1.09 eV lower in rev-vdW-DF2, though that is no converged saddle.", "top_above_the_reactants_eV": {"covered": {"rev-vdW-DF2": 1.0, "r²SCAN+rVV10": 0.58, "optB88-vdW": 0.84, "RPBE": 1.84, "range": "1.26 eV, 118% of their mean size (0.42 eV without RPBE)"}, "clean": {"r²SCAN+rVV10": 1.1, "optB88-vdW": 0.79, "RPBE": 0.78}}, "top_above_the_free_molecule_eV": {"covered": {"rev-vdW-DF2": 0.26, "r²SCAN+rVV10": -0.28, "optB88-vdW": -0.22, "RPBE": 2.4, "range": "2.68 eV, 339% of their mean size (0.54 eV without RPBE)", "signs": "differ"}, "clean": {"r²SCAN+rVV10": -1.4, "RPBE": 0.49}}, "rise_of_the_top_from_the_clean_face_eV": {"r²SCAN+rVV10": 1.12, "optB88-vdW": 1.32, "RPBE": 1.92, "signs": "agree"}, "rates": {"about": "By transition-state theory, at kT/h over the highest in free energy of the top and the two sides, with no tunnelling, diffusion or count of equivalent paths. Where two fragments meet, a constant is per site, and is to be multiplied by both coverages. The adsorbate's atoms vibrate harmonically on a rigid slab, with imaginary modes and those under 50 cm⁻¹ raised to that, which understates the entropy of what is loosely bound. They leave out the layer's own vibrations and the entropy of its arrangements. The products apart have no energy here, so no rise to them is counted.", "°C": [200, 300, 400], "forward": {"rev-vdW-DF2_zero_point_change_to_the_top_eV": -0.05, "rev-vdW-DF2_prefactor_over_the_top_at_300_°C_per_s": "1.9e+12", "log10_rate_constant_per_s": {"rev-vdW-DF2": [2.2, 4.0, 5.2], "r²SCAN+rVV10": [6.6, 7.7, 8.4], "optB88-vdW": [3.8, 5.3, 6.4], "RPBE": [-6.8, -3.4, -1.1], "range": [13.4, 11.1, 9.5], "range_without_RPBE": [4.4, 3.7, 3.2]}}, "from_the_gas": {"about": "Of an ideal gas that is trapped at every collision, and then either leaves or takes this step, on 15 sites a nm². It assumes a free way to where the path begins, which may be a ready hole in the layer, so the real chance may be orders of magnitude lower.", "collisions_per_site_and_s_at_10_Pa": [5000.0, 4500.0, 4200.0], "log10_chance_per_collision_if_the_way_in_is_free": {"rev-vdW-DF2": [-8.5, -7.9, -7.4], "r²SCAN+rVV10": [-2.8, -3.1, -3.4], "optB88-vdW": [-3.4, -3.7, -3.8], "RPBE": [-31.4, -26.7, -23.5], "range": [28.6, 23.6, 20.1], "range_without_RPBE": [5.7, 4.8, 4.0]}}}, "in_rev-vdW-DF2": {"apart": {"Ni(dmap)2*": "it lies clear of the slab"}, "along_the_path": {"before": {"eV_against_the_top_on_the_structures_mesh": -0.09, "parting_Ni1–O8_Å": 1.98, "bonded": "O to 1 Al"}, "top": {"eV_against_the_top_on_the_structures_mesh": 0.0, "parting_Ni1–O8_Å": 1.93, "bonded": "O to 1 Al"}, "after": {"eV_against_the_top_on_the_structures_mesh": -0.16, "parting_Ni1–O8_Å": 2.05, "bonded": "Ni to 1 Al and 1 Ni; O to 1 Al"}}, "at_the_top": {"bonds_to_the_slab_Å": {"O8–Al(s)": [1.85]}, "own_bonds_Å": {"C2–C6": 1.52, "Ni1–O8": 1.93, "C6–O8": 1.44, "C6–C9": 1.52, "C9–N12": 1.47, "N12–C13": 1.46, "N12–C17": 1.46, "C21–C25": 1.53, "Ni1–O27": 1.88, "C25–O27": 1.4, "C25–C28": 1.53, "Ni1–N31": 2.1, "C28–N31": 1.48, "N31–C32": 1.47, "N31–C36": 1.48}, "bader_charge_e": -0.53, "bader_charges_e": {"Ni1": 0.82, "C2": 0.02, "C6": 0.47, "O8": -1.29, "C9": 0.32, "N12": -0.95, "C13": 0.33, "C17": 0.34, "C21": 0.02, "C25": 0.59, "O27": -1.07, "C28": 0.3, "N31": -0.94, "C32": 0.31, "C36": 0.28}, "work_function_eV": {"the_layer_alone": 2.86, "with_it": 3.12}, "moment_of_the_cell_μB": 1.42, "wavenumbers_cm-1": "64i 53 54 60 72 77 87 97 104 115 132 143 150 167 180 201 211 224 233 244 273 279 282 287 310 331 345 365 381 407 418 438 441 456 491 507 522 593 670 785 829 842 850 898 902 922 928 999 1002 1018 1026 1038 1059 1064 1073 1083 1084 1122 1123 1144 1153 1176 1188 1237 1246 1247 1277 1296 1308 1314 1327 1335 1336 1349 1362 1384 1387 1404 1407 1415 1422 1423 1424 1426 1430 1432 1437 1439 1443 1445 1447 1453 1457 2743 2760 2813 2820 2837 2850 2874 2889 2930 2930 2933 2974 2977 2991 2991 2993 2996 2999 3017 3041 3042 3043 3046 3060", "to_the_nearest_spectators_Å": ["O27–H(l) 2.07", "H33–H(l) 2.13", "H3–H(l) 2.16"], "structure_Å": "Ni1 0.00 0.00 2.49; C2 3.60 -0.15 3.10; H3 4.09 0.53 2.39; H4 4.38 -0.70 3.65; H5 3.03 0.46 3.81; C6 2.72 -1.11 2.32; H7 3.36 -1.58 1.54; O8 1.68 -0.39 1.63; C9 2.11 -2.27 3.09; H10 1.62 -2.91 2.34; H11 2.91 -2.87 3.56; N12 1.10 -1.87 4.08; C13 1.68 -1.62 5.40; H14 2.44 -0.84 5.35; H15 2.15 -2.54 5.81; H16 0.89 -1.31 6.09; C17 0.05 -2.88 4.19; H18 0.45 -3.85 4.54; H19 -0.42 -3.01 3.20; H20 -0.73 -2.53 4.88; C21 -2.59 -0.31 5.56; H22 -3.45 -0.92 5.25; H23 -2.92 0.38 6.36; H24 -1.83 -0.99 5.98; C25 -2.01 0.47 4.38; H26 -2.79 1.20 4.06; O27 -1.65 -0.36 3.32; C28 -0.79 1.27 4.83; H29 -1.06 2.12 5.49; H30 -0.10 0.60 5.38; N31 -0.07 1.76 3.63; C32 1.19 2.39 4.04; H33 0.99 3.28 4.66; H34 1.78 1.68 4.64; H35 1.76 2.70 3.15; C36 -0.90 2.75 2.92; H37 -0.28 3.27 2.18; H38 -1.30 3.50 3.63; H39 -1.73 2.24 2.41; Al(s) 1.52 -0.38 -0.21; H(l) -2.82 -2.03 2.93; H(l) 1.96 5.17 4.48; H(l) 5.41 2.20 2.78"}}, "notes": ["Ni(dmap)2* is bound differently on the clean face (O to 1 Al (×2)), so the two faces' values are of unlike states.", "On the clean face, the reactants are still whole on both sides of the saddle, so it only changes how they're bound. ", "The two faces' tops are bound in unlike ways, so their difference includes a change of path.", "In RPBE the reactant lies above the free molecule at this structure, so barriers and rates from that state mean little there."], "doubts": ["The barrier to getting through the layer from the gas has no estimate here, and may be what limits this step."], "run_times": ["a search for a fragment's layers with the learned potential PET-MAD (283 atoms): 6,608 s on 16 vCPUs (AMD EPYC).", "anneals by molecular dynamics, and relaxations with a learned potential, and not DFT (169 atoms): 116 s on one shared H100.", "relaxations with a learned potential, and not DFT (169 atoms): 2 s on one shared H100.", "rev-vdW-DF2 relaxation of a slab in our DFT code, 5 runs (169 atoms): 190 to 947 s each on 16 vCPUs (AMD EPYC, Intel Xeon).", "a run of our DFT code that needed more memory (169 atoms): 552 s on 16 vCPUs (AMD EPYC).", "rev-vdW-DF2 single point on a slab in our DFT code, with a search for lower electronic states, 2 runs (169 to 208 atoms): 221 to 426 s each on 32 vCPUs (AMD EPYC).", "a search for a fragment's poses with the learned potential PET-MAD (151 atoms): 1,405 s on 16 vCPUs (AMD EPYC).", "a search for a step's saddles with the learned potential PET-MAD, 4 runs (151 to 208 atoms): 3,503 to 14,811 s each on 16 vCPUs (AMD EPYC, Intel Xeon).", "a search for a fragment's poses among spectators with the learned potential PET-MAD (208 atoms): 2,196 s on 16 vCPUs (AMD EPYC).", "rev-vdW-DF2 search for a saddle and its ends in our DFT code, with the learned potential PET-MAD choosing the steps, 2 runs (208 atoms): 4,805 to 15,332 s each on 16 vCPUs (AMD EPYC, Intel Xeon).", "r²SCAN+rVV10 single point on a slab in our DFT code, with a search for lower electronic states (169 atoms): 610 s on 16 vCPUs (AMD EPYC).", "optB88-vdW single point on a slab in our DFT code, with a search for lower electronic states (169 atoms): 101 s on 16 vCPUs (AMD EPYC).", "RPBE single point on a slab in our DFT code, with a search for lower electronic states (169 atoms): 99 s on 16 vCPUs (AMD EPYC).", "rev-vdW-DF2 single point on a slab in our DFT code, with a search for lower electronic states (169 atoms): 57 s on 16 vCPUs (AMD EPYC).", "r²SCAN+rVV10 single point on a slab in our DFT code, with a search for lower electronic states (208 atoms): 450 s on 32 vCPUs (AMD EPYC).", "optB88-vdW single point on a slab in our DFT code, with a search for lower electronic states (208 atoms): 360 s on 32 vCPUs (AMD EPYC).", "RPBE single point on a slab in our DFT code, with a search for lower electronic states (208 atoms): 293 s on 32 vCPUs (AMD EPYC).", "rev-vdW-DF2 force constants of an adsorbate by finite differences in our DFT code, 7 runs (208 atoms): 1,746 to 4,559 s each on 16 vCPUs (AMD EPYC, Intel Xeon)."]}